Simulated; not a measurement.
{"formula": "BaSr4Ca15", "space_group": "P4/mmm", "property": "Bader charges", "method": {"name": "r²SCAN, with Bader's analysis of the density", "program": "our DFT code", "known_error": "In our tests on over 100 crystals, our DFT code's and VASP's mean charges of an element differed by 0.01 e in the median, and by about 0.3 e at most, in perchlorates, where our DFT code's match a calculation with all the electrons."}, "notes": ["Sites are numbered by element in the order of the structure's list, and are given only where an element's atoms differ by 0.05 e or more.", "A Bader charge is not an oxidation state: in a salt it's usually smaller, and in an alloy it also counts how the atoms share the space.", "Our own script averages the atoms' charges, and gives any maximum of the density on a bond between two like atoms of a non-metal or metalloid to those atoms.", "Electrons between the atoms, as in an electride, count as an atom's unless the density has a maximum there."], "caution": "The crystal's structure or ground state is in some doubt; see the notes after the results.", "values": {"mean_charges_e": {"Ba": 0.62, "Sr": 0.85, "Ca": -0.27}, "charges_of_unlike_sites_e": {"Ca1": -0.13, "Ca2": -0.45, "Ca3": -0.18, "Ca4": 0.01, "Ca5": -0.21, "Ca6": -0.45}, "mean_basin_volumes_Å3": {"Ba": 42.7, "Sr": 33.0, "Ca": 50.8}}, "structure": {"cell": {"a": 5.726, "c": 28.559}, "sites": [["Ba", "1a", 0, 0, 0], ["Sr", "2g", 0, 0, 0.2014], ["Sr", "2g", 0, 0, 0.4004], ["Ca", "1c", 0.5, 0.5, 0], ["Ca", "2e", 0, 0.5, 0.5], ["Ca", "2h", 0.5, 0.5, 0.202], ["Ca", "2h", 0.5, 0.5, 0.4005], ["Ca", "4i", 0, 0.5, 0.1027], ["Ca", "4i", 0, 0.5, 0.301]], "relaxed_in": "r²SCAN", "starting_structure": "a calculated one from the Alexandria database"}, "ground_state": {"method": "r²SCAN", "program": "our DFT code", "energy_above_hull_meV_per_atom": 23, "magnetic_order": "antiferromagnetic"}, "notes_on_the_results": {"notes": ["The remaining notes are on the crystal's structure and ground state.", "DFT often gives a metal weak moments that the real one lacks, so this one's may not be real."]}, "run_times": {"this_property": ["Our DFT code, r²SCAN single point with Bader charges (40 atoms, 144 k-points, spin-polarised): 15 min on 16 vCPUs (AMD EPYC).", "Our DFT code, r²SCAN single point with Bader charges (40 atoms, 144 k-points, spin-polarised): 98 min on 32 vCPUs (Intel Xeon).", "Together these used 56 vCPU-hours."]}}